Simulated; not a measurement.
{"material": "amorphous Si₉₀Y₁₀ oxynitride with 48% N", "nominal_atomic_percent": {"N": 29.34, "O": 31.79, "Si": 34.98, "Y": 3.89}, "how_its_cells_were_made": "The learned potential PET-MAD-S 1.6 cooled 6 melts of about 102 atoms (starting temperature 3300 to 4100 K) at 74 to 90 K/ps, with its pressure corrected to DFT's, to 45% of their starting temperature, and then to 300 K in a few ps. VASP, in r²SCAN+rVV10 without spin, then relaxed each glass's atoms and volume at 0 K. Springs kept the hot anions from pairing. So fast a quench leaves more disorder than a real glass has, and the composition may really crystallise or unmix.", "cell": "Number 2 of 6. One cell's values scatter about the glass's.", "atoms_in_the_cell": {"N": 30, "O": 33, "Si": 36, "Y": 4}, "structure": {"method": "A learned potential's quench, last relaxed in r²SCAN+rVV10 by our DFT code.", "cubic_cell_side_angstrom": 10.957, "positions_angstrom": {"N": [[5.28, 1.99, 0.83], [6.59, 3.18, 2.54], [10.78, 0.64, 7.61], [4.01, 8.8, 6.07], [8.01, 9.28, 3.83], [9.67, 7.12, 2.88], [5.4, 4.85, 9.76], [2.25, 9.97, 8.33], [0.63, 3.02, 6.28], [10.58, 2.92, 0.07], [9.18, 7.78, 5.6], [8.76, 0.71, 9.73], [5.43, 5.11, 4.16], [6.68, 9.72, 5.94], [9.8, 3.08, 8.66], [10.72, 9.69, 3.65], [4.18, 1.8, 3.49], [1.55, 2.96, 8.77], [7.69, 3.03, 10.74], [0.11, 10.25, 10.18], [5.83, 10.57, 10.47], [6.91, 3.76, 8.15], [5.24, 7.69, 10.73], [3.81, 3.26, 8.03], [0.23, 5.22, 10.13], [2.54, 1.13, 6.98], [3.66, 3.96, 2.46], [7.69, 9.03, 10.27], [3.55, 1.12, 9.79], [3.11, 6.34, 5.49]], "O": [[1.28, 4.77, 1.56], [4.51, 7.59, 3.48], [9.36, 9.49, 8.19], [10.08, 2.19, 4.0], [1.15, 7.79, 9.21], [8.13, 7.27, 7.97], [8.17, 4.97, 3.78], [6.87, 3.4, 5.44], [1.53, 2.8, 3.74], [10.74, 4.75, 4.18], [3.94, 10.78, 1.49], [3.01, 3.58, 10.89], [5.1, 5.21, 6.84], [7.93, 5.63, 10.31], [3.39, 3.68, 5.34], [1.21, 9.87, 5.85], [2.2, 8.34, 3.93], [2.43, 10.8, 3.64], [7.73, 0.73, 1.15], [9.74, 7.49, 10.03], [6.58, 6.8, 2.23], [8.88, 2.41, 6.44], [6.6, 7.21, 4.99], [2.51, 9.07, 0.01], [9.62, 4.94, 1.66], [3.51, 6.42, 8.95], [8.67, 5.1, 6.52], [5.22, 10.27, 3.64], [5.69, 8.68, 8.28], [7.36, 0.89, 4.06], [10.61, 6.44, 7.69], [4.88, 10.93, 7.6], [3.52, 6.02, 0.65]], "Si": [[3.07, 2.77, 9.52], [6.96, 2.28, 1.1], [5.89, 6.66, 3.64], [3.08, 3.07, 3.83], [7.57, 10.8, 10.62], [1.31, 10.89, 7.11], [7.61, 8.42, 5.31], [1.33, 9.71, 4.22], [10.94, 6.66, 9.3], [5.22, 4.22, 8.11], [10.29, 2.26, 7.21], [6.83, 4.1, 3.99], [10.86, 4.47, 0.74], [2.84, 4.61, 1.16], [9.61, 8.43, 3.93], [0.21, 3.59, 9.5], [4.57, 0.62, 0.12], [7.08, 4.4, 9.79], [3.93, 0.19, 3.14], [9.17, 6.59, 6.86], [10.07, 10.77, 8.98], [8.7, 8.33, 9.06], [5.95, 8.92, 9.87], [4.26, 5.14, 5.46], [4.5, 6.25, 10.18], [7.85, 3.67, 6.71], [3.51, 7.81, 4.79], [4.92, 2.79, 2.29], [9.62, 5.49, 3.26], [3.45, 0.32, 8.23], [1.45, 9.39, 9.82], [5.28, 9.51, 6.89], [2.22, 2.81, 7.14], [6.73, 10.43, 4.34], [9.15, 2.37, 10.1], [0.2, 3.21, 4.59]], "Y": [[3.81, 8.28, 1.39], [8.26, 6.98, 0.96], [2.65, 7.56, 7.47], [9.25, 0.48, 3.18]]}}, "density": {"method": "The volume that VASP's r²SCAN+rVV10 gave after the learned potential's quench.", "known_error": "It was 4% from the measured density (root mean square) in 45 oxide glasses and dense films.", "g_per_cm3": 2.92}, "thermal_conductivity": {"method": "Calculated by the harmonic theory of Allen and Feldman, in r²SCAN+rVV10 without spin, by our plane-wave PAW DFT code. That relaxed the cell's atoms again at its volume, to 0.003 eV/Å, and found its force constants by perturbation theory, at 500 eV and Γ. They were interpolated to 4×4×4 wavevectors, with the long-ranged forces of the Born charges. A mode's diffusivity sums its couplings to the others by the heat flux, and we gave that sum's delta function a Gaussian's standard deviation of 1.6 meV, which is four spacings of the lower half of the modes. The modes have Bose–Einstein statistics, and the structure is frozen at every temperature. Anharmonicity, the long free paths of sound waves, any electrons' heat and a film's interfaces are left out.", "known_error": "It usually reads low, and it failed its check on films. For about 55 bulk oxide glasses at room temperature, it gave a median 0.8 of the measured value, and 0.65 to 1.1 for eight in ten. About a quarter of those were measured as diffusivities, which we multiplied by our own heat capacities. For 19 oxide and nitride films the median was 0.8 too, but that range was 0.5 to 1.6, and it predicted the changes between one laboratory's films no better than assuming none. In–Zn and In–Ga–Zn oxides read 0.45 to 0.75, and no oxide of Hf or Zr could be checked. Other temperatures are nearly unchecked, and the cold values can be much lower still, as Si₃N₄'s was at 100 K.", "at_300_k_w_per_m_k": 0.978, "along_x_y_and_z_at_300_k_w_per_m_k": [1.02, 0.969, 0.943], "by_temperature_w_per_m_k": {"100 K": 0.406, "150 K": 0.615, "200 K": 0.771, "250 K": 0.889, "300 K": 0.978, "400 K": 1.1, "500 K": 1.18, "600 K": 1.23}}, "dielectric_response": {"method": "Perturbation theory in r²SCAN+rVV10 by our DFT code, on a shifted 2×2×2 mesh, with the ions' part from the harmonic modes at Γ. One soft mode can dominate that part in a cell.", "known_error": "These weren't themselves checked against measurements. In 356 oxide cells both constants were a median 2% above those of a method in VASP, whose static constant erred by about 25% against measured oxides. That one was 1.6 to 1.8 times too high for five of nine films with much La or Zr, and only 0.4 to 0.6 of the four highest measured constants, those of Nb₂O₅, SrTa₂O₆, LaLuO₃ and a bismuth borate.", "electronic_dielectric_constant": 3.13, "static_dielectric_constant": 7.1, "mean_born_charges_e": {"N": -2.2, "O": -1.93, "Si": 3.2, "Y": 3.62}}, "run_times": ["r²SCAN+rVV10 relaxation, perturbation theory with a field and Allen–Feldman sums in our DFT code (103 atoms): 374 s on 16 vCPUs (AMD EPYC)."]}